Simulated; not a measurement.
{"formula": "Cr3RhTe8", "space_group": "R-3m", "property": "one free layer's structure and bands, and the energy to peel it off the crystal", "method": {"name": "r²SCAN+rVV10", "program": "dft", "known_error": "Layers with moments or a Hubbard U are all but untested against measurement, and in our tests of r²SCAN+rVV10 on others its exfoliation energies lay within the wide scatter of measurements for three crystals and 35% under the one measurement for a fourth, and of gapless layers only graphene has been compared, whose work function it put 0.3 eV too low."}, "notes": ["Energies are for each Å² that the layer has in the crystal.", "The layer's values leave out spin–orbit coupling.", "The free layer keeps the order of spins that it has within the crystal, and no other was tried.", "r²SCAN can give a metal moments that the real one lacks, so the layer's may be false, and so may the bands that it has with them.", "The shortest contact between the crystal's layers is Te–Te.", "The layer was relaxed with about 14 Å of vacuum between its images, keeping its symmetry, and wasn't tested for distortions or unstable vibrations. Its cell is converged to about 0.3% by its stress, with any steps made between relaxations in fixed cells.", "The space group and the ground state are the bulk crystal's, as are the sizes of the errors in the later notes, though their warnings about the method hold for the layer too.", "The remaining notes are on the crystal's structure and ground state.", "r²SCAN+rVV10 can give a metal moments that are too large, or that the real one lacks, and can choose the wrong order."], "caution": "Some of these results are doubtful; see the notes after them.", "values": {"exfoliation_energy_meV_per_Å2": 23.5, "exfoliation_energy_meV_per_atom": 96, "exfoliation_energy_from_a_better_stacking_meV_per_Å2": 26.9, "layer_band_gap_eV": 0.0, "layer_states_at_fermi_level_per_eV_per_atom": 0.48, "layer_work_function_eV": 5.4, "layer_magnetic_order": "ferromagnetic", "layer_net_moment_μB_per_formula_unit": 7.55, "layer_thickness_between_outermost_nuclei_Å": 3.38, "layer_strain_when_freed_percent": -2.9, "layer_spacing_in_the_crystal_Å": 6.4, "shortest_contact_between_layers_Å": 3.89}, "structure": {"free_layer": {"layer_group_in_its_standard_setting": "p-3m1", "cell": {"a": 7.313, "b": 7.313, "gamma": 120.0}, "columns": ["element", "x", "y", "height_Å", "moment_within_its_sphere_μB"], "atoms": [["Cr", 0.0, 0.5, 0.0, 2.91], ["Cr", 0.5, 0.0, 0.0, 2.91], ["Cr", 0.5, 0.5, 0.0, 2.91], ["Rh", 0.0, 0.0, 0.0, 0.03], ["Te", 0.6667, 0.3333, -1.688, -0.16], ["Te", 0.165, 0.33, -1.663, -0.13], ["Te", 0.165, 0.835, -1.663, -0.13], ["Te", 0.67, 0.835, -1.663, -0.13], ["Te", 0.33, 0.165, 1.663, -0.13], ["Te", 0.835, 0.165, 1.663, -0.13], ["Te", 0.835, 0.67, 1.663, -0.13], ["Te", 0.3333, 0.6667, 1.688, -0.16]], "relaxed_in": "r²SCAN+rVV10"}, "bulk_crystal": {"cell": {"a": 7.532, "c": 19.215}, "sites": [["Cr", "9d", 0.5, 0, 0.5], ["Rh", "3b", 0, 0, 0.5], ["Te", "6c", 0, 0, 0.2495], ["Te", "18h", 0.1651, 0.8349, 0.5817]], "relaxed_in": "r²SCAN+rVV10", "starting_structure": "a calculated one from the Alexandria database"}}, "ground_state": {"method": "r²SCAN+rVV10", "program": "dft", "energy_above_hull_meV_per_atom": 67, "magnetic_order": "ferromagnetic"}, "notes_on_the_results": {"notes": ["By an estimate from runs of rigid layers, the crystal would gain 3.4 meV/Å² by sliding its layers to another stacking.", "The remaining notes are on the crystal's structure and ground state.", "The crystal's relaxation began in space group C2/m with 12 atoms in the primitive cell, and ended within 0.03 Å of the higher symmetry of space group R-3m."]}, "run_times": {"this_property": ["r²SCAN+rVV10 single point, 10 runs (12 atoms, spin-polarised): from 9 s (64 k-points, cell with vacuum) to 79 s (704 k-points) on 16 vCPUs (AMD EPYC), summing to 7.4 min.", "r²SCAN+rVV10 relaxation in a fixed cell, 4 runs (12 atoms, 64 k-points, spin-polarised, cell with vacuum, 5 steps): 13 to 20 s each on 16 vCPUs, summing to 65 s.", "r²SCAN+rVV10 single point with band energies, 2 runs (12 atoms, 64 k-points, spin-polarised, cell with vacuum): 23 s (bands at 35 k-points) and 27 s (bands at 51 k-points) on 16 vCPUs (AMD EPYC).", "Together these used 2.5 vCPU-hours."]}}